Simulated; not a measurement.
{"formula": "MnFe3", "space_group": "I4/mmm", "property": "magnetocrystalline anisotropy and orbital moments", "method": {"name": "r²SCAN with spin–orbit coupling, in the projected form, by second variation, summed by tetrahedra, without the spins' canting", "program": "dft", "known_error": "On 20 ferromagnetic metals in our tests, given their measured structures and orders, it had the measured easy direction for 16 and the anisotropy constant within a factor of two for 10, but another order can reverse its sign. r²SCAN has no unique form for spins that can tilt. On 60 random magnets with small cells, in the DFT code but with smearing, older PAW data and coarser k-meshes, the spin–orbit part in its multicollinear form, which we trust less, differed from the projected form's by a median of 21%, and had the other sign for 6."}, "notes": ["The anisotropy is for 0 K, and includes the dipolar energy. We haven't tested the orbital moments against measurements.", "The remaining notes are on the crystal's structure and ground state.", "r²SCAN puts the magnetic metals Cr, Fe and Co too low in energy beside many of their compounds, so one that has been made can seem unstable, most of all where that element is among its competing phases.", "r²SCAN can give a metal moments that are too large, or that the real one lacks, and can choose the wrong order."], "caution": "The crystal's structure or ground state is in some doubt; see the notes after the results.", "structure": {"cell": {"a": 3.817, "c": 6.741}, "sites": [["Mn", "2a", 0, 0, 0], ["Fe", "2b", 0, 0, 0.5], ["Fe", "4d", 0, 0.5, 0.25]], "relaxed_in": "r²SCAN", "starting_structure": "a calculated one from the Alexandria database"}, "values": {"anisotropy_constant_MJ_per_m3": -0.2, "anisotropy_energy_meV_per_magnetic_atom": -0.016, "easy_plane_at_right_angles_to": "c", "direction_is_clear_of_the_k_point_error": true, "field_that_turns_it_out_of_the_plane_T": 0.28, "spin_magnetisation_T": 1.83, "orbital_moments_μB": {"spins along c": {"Mn": 0.005, "Fe1": 0.045, "Fe2": 0.048}, "spins along a": {"Mn": 0.007, "Fe1": 0.046, "Fe2": 0.047}}}, "ground_state": {"method": "r²SCAN", "program": "dft", "energy_above_hull_meV_per_atom": 106, "magnetic_order": "ferrimagnetic"}, "notes_on_the_results": {"notes": ["In the calculated order, spins are opposed in half of the Fe2–Mn pairs at 2.55 Å and in half of the Fe1–Mn pairs at 2.70 Å. An element's sites are numbered as they come in the structure. The real crystal's pattern can be another.", "Spin–orbit coupling is added to the collinear state by second variation. In r²SCAN the spin moments within atomic spheres are Mn 3.45 and −3.60; Fe1 3.03 and 2.33; Fe2 2.75 μB. The magnetic atoms are taken to be those of Mn, Fe1 and Fe2.", "The spins lie in the plane at right angles to c. Along c they cost 0.0156 meV per magnetic atom more, so K = −0.203 MJ/m³, to within about 0.011 from the k-points and how they are summed.", "In meV per magnetic atom, the energy along a less that along c is made of +0.0077 from spin–orbit coupling in second variation with smearing, +0.0003 from removing the smearing and −0.0237 from the dipolar fields between the atoms (without a sample's shape). Half the change in each element's spin–orbit energy is Mn +0.0100, Fe −0.0016. That splits what two elements cause together equally between them, and would add up to the first part if second order were exact.", "Orbital moments are means over a site's atoms, projected on orthogonalised (Löwdin) atomic orbitals, in second variation, and positive where parallel to the atom's spin.", "As a magnet it has no easy axis, and so no magnetic hardness.", "The dipolar part is summed over the spin density of the run without spin–orbit coupling. It leaves out each atom's field on itself, taking an atom to be all the points that lie nearest to it. With touching spheres as the atoms, it would be −0.0236 meV per magnetic atom, in place of −0.0237.", "In its projected form, r²SCAN sees the spin density only along the direction that is being tested, so a tilt of the spins away from that direction has no exchange field. Symmetry lets the spins cant when they lie along some of these directions. The projected form leaves out the energy of that canting, which can exceed the whole anisotropy, and reverse its sign.", "The finest k-mesh has 3,456 points. The directions' energies are summed on it by tetrahedra, which have no smearing but converge more slowly with the k-mesh. The density, the spin and orbital moments and the elements' shares have a Gaussian smearing of 0.1 eV. The PAW data and the cutoff, of 561 eV, are the defaults of the DFT code.", "The remaining notes are on the crystal's structure and ground state.", "The crystal's relaxation moved far from the starting structure.", "The crystal's relaxation began in space group Pmmn with 8 atoms in the primitive cell, and ended within 0.03 Å of the higher symmetry of space group I4/mmm.", "In its magnetic order, a distortion shifts atoms by up to 0.03 Å, which is averaged out in the structure that is given."]}, "run_times": {"this_property": ["r²SCAN single point (8 atoms, 432 k-points, spin-polarised): 34 s on 4 vCPUs (Intel Xeon).", "NumPy and SciPy, dipolar sum over the spin density: 5 s on 4 vCPUs (Intel Xeon).", "r²SCAN single point with force-theorem magnetic anisotropy, continued from the converged state (8 atoms, 432 k-points, 3,456-point k-mesh for the non-self-consistent bands, spin-polarised): 5.7 min on 4 vCPUs (Intel Xeon).", "Together these used 25 vCPU-minutes."]}}